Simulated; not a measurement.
{"title": "Si₂H₆(g) → Si₂H₅* + H*, at the two atoms of one dimer (bare Ge and bare Ge) on Ge(001)-2×1", "sort": "dissociative adsorption", "process": "epitaxy on Ge from the vapour, or its doping, pretreatment or contamination", "equation": "Si₂H₆(g) → Si₂H₅* + H*", "surface": "Ge(001)-2×1: rows of dimers, eight to a cell. It is clean. The site is the two atoms of one dimer (Ge and Ge), which are bare. In the equation, * marks a group on the surface.", "molecules": ["disilane"], "series": [{"series": "dissociative adsorption, as the crystal changes (reaction: Si₂H₆(g) → Si₂H₅* + H*; face: (001)-2×1; cover of the other sites: none; site: the two atoms of one dimer)", "what_changes": "the crystal", "here": "Ge, at the two atoms of one dimer (bare Ge and bare Ge)"}, {"series": "dissociative adsorption, as the reaction changes (crystal: Ge; face: (001)-2×1; cover of the other sites: none; at the two atoms of one dimer (bare Ge and bare Ge))", "what_changes": "the reaction", "here": "Si₂H₆(g) → Si₂H₅* + H*"}, {"series": "dissociative adsorption, as the crystal changes (reaction: Si₂H₆(g) → Si₂H₅* + H*; face: (001)-2×1; cover of the other sites: none; strain: that of growth on Ge; at the two atoms of one dimer (bare Ge and bare Ge))", "what_changes": "the crystal", "here": "Ge"}, {"series": "dissociative adsorption, as the face changes (reaction: Si₂H₆(g) → Si₂H₅* + H*; crystal: Ge; cover of the other sites: none)", "what_changes": "the face", "here": "(001)-2×1, at the two atoms of one dimer (bare Ge and bare Ge)"}, {"series": "dissociative adsorption, as the cover of the other sites changes (reaction: Si₂H₆(g) → Si₂H₅* + H*; crystal: Ge; face: (001)-2×1; at the two atoms of one dimer (bare Ge and bare Ge))", "what_changes": "the cover of the other sites", "here": "none"}, {"series": "dissociative adsorption, as the site changes (reaction: Si₂H₆(g) → Si₂H₅* + H*; crystal: Ge; face: (001)-2×1; cover of the other sites: none)", "what_changes": "the site", "here": "at the two atoms of one dimer (bare Ge and bare Ge)"}, {"series": "dissociative adsorption, as the site's atoms change (reaction: Si₂H₆(g) → Si₂H₅* + H*; crystal: Ge; face: (001)-2×1; cover of the other sites: none; site: the two atoms of one dimer)", "what_changes": "the site's atoms", "here": "at the two atoms of one dimer (bare Ge and bare Ge)"}, {"series": "dissociative adsorption, as the strain changes (reaction: Si₂H₆(g) → Si₂H₅* + H*; crystal: Ge; face: (001)-2×1; cover of the other sites: none; at the two atoms of one dimer (bare Ge and bare Ge))", "what_changes": "the strain", "here": "none"}, {"series": "dissociative adsorption, as the top layers change (reaction: Si₂H₆(g) → Si₂H₅* + H*; crystal: Ge; face: (001)-2×1; cover of the other sites: none; site: the two atoms of one dimer)", "what_changes": "the top layers", "here": "the crystal's own, at the two atoms of one dimer (bare Ge and bare Ge)"}], "method": {"slab": "The slab has 7 atomic layers, and was built at the bulk's r²SCAN+rVV10 lattice constants. Its lowest two layers are held, as is the underside's ending of H. The top's reconstruction and cover were chosen, and weren't tested against others. For this record DFT relaxed all but the 64 held atoms of the slab's 144 (Ge₁₁₂H₃₂), in a periodic cell of 16.00 by 16.00 Å at 90° (2.56 nm²) that is 27.5 Å high.", "dft": "Plane-wave PAW DFT in our DFT code, with a cutoff of 510 eV (around which the plane waves fade out), the single k-point (0.25, 0.25), Gaussian smearing of 0.02 eV and a dipole correction. Each gas is one molecule in a box, at the same cutoff. Structures were converged on r²SCAN+rVV10's own forces, to 0.03 eV/Å unless a doubt says otherwise, by our optimiser, in which a learned potential only chooses the next point. Each energy is then a single point with a search for lower electronic states, magnetic ones included. The values in HSE06-D3(BJ), rev-vdW-DF2 and RPBE are such single points on r²SCAN+rVV10's structures, and not those methods' own minima or saddles. RPBE has no dispersion term, so can put a state that dispersion binds, as it does a large adsorbed molecule, far too high.", "search": "Paths were searched with the potential PET-MAD (PET-MAD-S 1.6, learned from r²SCAN without spin), with D3(BJ) added. From 2 choices of reacting atoms it relaxed 221 poses with the bonds half made, tried to climb from 36 of them to saddles, and drove the bonds from 20 other starts, and found 12 paths, repeats included. Some of those tries were on this slab with its other bare atoms of group IV capped by H, since the potential can let them catch the fragments. A saddle from there was only a first guess on the bare slab. 3 of the lowest paths were then tried in DFT. The record gives one that runs downhill from the gas if there is one, and otherwise the lowest, preferring those without side reactions. Each saddle has a negative curvature in DFT, and was followed down on both sides. A lower path, or another reaction altogether, may exist. Any barrier between the gas and the path's start wasn't searched for in DFT.", "zero_point_terms": "They are harmonic, from the vibrations of 14 atoms at and around the reacting bonds, with all the others held. Each is for r²SCAN+rVV10's own states, and needn't suit a method whose value is between others.", "warnings": "The optimiser's points go through the program's interface for dynamics, which can warn of a trajectory's energy whenever the search jumps to an unrelated structure. A real change of electronic state at a given structure shows against its single point, and is then listed as a doubt."}, "known_errors": ["This sort of step missed our check against measurements. Against 3 measured activation energies of hydrides' and HCl's sticking on Si(001) and Ge(001), with zero-point terms added and the lowest of our mechanisms for each, r²SCAN+rVV10 was off by 0.33 eV on average (98% of their mean size), and too low in each. On the same structures the error was 0.26 eV (77%) in HSE06-D3(BJ), 0.21 eV (62%) in rev-vdW-DF2, 0.19 eV (57%) in RPBE. An apparent activation energy of sticking is only a rough measure of the saddle's energy from the gas.", "In 94 random steps of this kind, a second search with two to four times the tries found a path more than 0.1 eV lower, or one with no barrier, in 6, where barriers averaged 1.0 eV. Six slower ones hadn't ended, and neither search can find a mechanism that wasn't among its routes.", "On our structures, mostly of non-metals, VASP's single points repeated 133 of r²SCAN+rVV10's barriers to 0.008 eV on average (1% of their mean size), and 159 reaction energies to 0.012 eV (1%). A finer k-mesh moved such values by under 0.01 eV on average (under 1%), and by 0.17 eV at most.", "Energies are electronic ones, extrapolated to no smearing, with no zero-point, thermal or entropy terms and no spin–orbit coupling. They hold for this slab and coverage, and the slab's size wasn't varied for this case."], "reacting_bonds": {"site_and_mechanism": "Si₂H₅ goes to a surface Ge atom and H to the other", "bonds_to_form": ["Si146–Ge12", "H147–Ge11"], "bonds_to_break": ["Si146–H147"]}, "outcome": "One saddle was found on the path.", "values": [{"quantity": "barrier", "definition": "The energy of the saddle less that of the adsorbed complex. The path itself starts 0.08 eV above the latter, and no barrier between those two was calculated.", "eV": {"r²SCAN+rVV10": 0.49, "HSE06-D3(BJ)": 0.63, "rev-vdW-DF2": 0.57, "RPBE": 0.33}, "agreement": "The slab's 3 methods with dispersion span 0.14 eV, or 29% of r²SCAN+rVV10's value.", "zero_point_term_to_add_eV": {"r²SCAN+rVV10": -0.05}}, {"quantity": "saddle's energy from the gas", "definition": "The energy of the saddle less that of the reactants apart. It's negative where the saddle lies below the gas's level.", "eV": {"r²SCAN+rVV10": -0.06, "HSE06-D3(BJ)": -0.13, "rev-vdW-DF2": 0.14, "RPBE": 0.72}, "agreement": "The slab's 3 methods with dispersion disagree on the sign, and span 0.27 eV. RPBE, without dispersion, has the opposite sign to r²SCAN+rVV10.", "zero_point_term_to_add_eV": {"r²SCAN+rVV10": -0.03}}, {"quantity": "reverse barrier", "definition": "The energy of the saddle less that of the path's end.", "eV": {"r²SCAN+rVV10": 1.74, "HSE06-D3(BJ)": 1.83, "rev-vdW-DF2": 1.55, "RPBE": 1.5}, "agreement": "The slab's 3 methods with dispersion span 0.28 eV, or 16% of r²SCAN+rVV10's value.", "zero_point_term_to_add_eV": {"r²SCAN+rVV10": -0.05}}, {"quantity": "largest rise", "definition": "Each method's own largest rise from one state to a later one, between the reactants and the products, among the states that it calculated. In r²SCAN+rVV10 it's from the adsorbed complex to the saddle.", "eV": {"r²SCAN+rVV10": 0.49, "HSE06-D3(BJ)": 0.63, "rev-vdW-DF2": 0.57, "RPBE": 0.72}, "agreement": "The slab's 3 methods with dispersion span 0.14 eV, or 29% of r²SCAN+rVV10's value.", "zero_point_term_to_add_eV": {"r²SCAN+rVV10": -0.05}}, {"quantity": "adsorption energy", "definition": "The energy of the adsorbed complex less that of the reactants apart. It's negative where the gas binds, before it reacts. Only places near the reacting sites were searched.", "eV": {"r²SCAN+rVV10": -0.54, "HSE06-D3(BJ)": -0.75, "rev-vdW-DF2": -0.43, "RPBE": 0.39}, "agreement": "The slab's 3 methods with dispersion agree on the sign, and span 0.32 eV, or 59% of r²SCAN+rVV10's value. RPBE, without dispersion, has the opposite sign to r²SCAN+rVV10.", "zero_point_term_to_add_eV": {"r²SCAN+rVV10": 0.02}}, {"quantity": "reaction energy", "definition": "The energy of the path's end less that of the reactants apart. It's negative where the step releases energy. The product is the minimum in which this path ends, and may not be the lowest.", "eV": {"r²SCAN+rVV10": -1.79, "HSE06-D3(BJ)": -1.95, "rev-vdW-DF2": -1.41, "RPBE": -0.78}, "agreement": "The slab's 3 methods with dispersion agree on the sign, and span 0.54 eV, or 30% of r²SCAN+rVV10's value. RPBE, without dispersion, has the same sign as r²SCAN+rVV10.", "zero_point_term_to_add_eV": {"r²SCAN+rVV10": 0.02}}], "rate_constants": {"about": "log₁₀ of rates in s⁻¹ over one saddle at one site, by harmonic transition-state theory. Each takes its method's energies, and r²SCAN+rVV10's quantum vibrations of the atoms that the zero-point terms cover, with those under 50 cm⁻¹ raised to that. The spread is that of the methods with dispersion. It isn't the whole error, since tunnelling, other paths, anharmonic motion and the other atoms' entropy are left out. None is given where a barrier is too low for the theory, or from a molecule that the method binds by under 3kT. They haven't been checked against measurements, and aren't rates of growth or etching.", "tables": [{"of": "From the gas over the saddle. It's for a free site and an ideal gas at 1 Torr, and holds while adsorbed molecules mostly desorb again. None is given where they would mostly fill the site.", "rates": [{"celsius": 300, "log10_per_second": {"r²SCAN+rVV10": 1.8, "HSE06-D3(BJ)": 2.4, "rev-vdW-DF2": 0.1, "RPBE": -5.1}, "spread_in_decades": 2.3}, {"celsius": 400, "log10_per_second": {"r²SCAN+rVV10": 1.7, "HSE06-D3(BJ)": 2.3, "rev-vdW-DF2": 0.3, "RPBE": -4.1}, "spread_in_decades": 2.0}, {"celsius": 500, "log10_per_second": {"r²SCAN+rVV10": 1.7, "HSE06-D3(BJ)": 2.2, "rev-vdW-DF2": 0.5, "RPBE": -3.3}, "spread_in_decades": 1.7}]}, {"of": "From the adsorbed complex over the saddle. The molecule can desorb instead, so this doesn't rank gases by how readily they react.", "rates": [{"celsius": 300, "log10_per_second": {"r²SCAN+rVV10": 8.3, "HSE06-D3(BJ)": 7.1, "rev-vdW-DF2": 7.6, "RPBE": null}, "spread_in_decades": 1.2}, {"celsius": 400, "log10_per_second": {"r²SCAN+rVV10": 8.9, "HSE06-D3(BJ)": 7.9, "rev-vdW-DF2": 8.3, "RPBE": null}, "spread_in_decades": 1.0}, {"celsius": 500, "log10_per_second": {"r²SCAN+rVV10": 9.4, "HSE06-D3(BJ)": 8.4, "rev-vdW-DF2": 8.8, "RPBE": null}, "spread_in_decades": 1.0}]}, {"of": "Backwards from the path's end over the saddle.", "rates": [{"celsius": 300, "log10_per_second": {"r²SCAN+rVV10": -2.1, "HSE06-D3(BJ)": -2.9, "rev-vdW-DF2": -0.4, "RPBE": -0.1}, "spread_in_decades": 2.5}, {"celsius": 400, "log10_per_second": {"r²SCAN+rVV10": 0.1, "HSE06-D3(BJ)": -0.6, "rev-vdW-DF2": 1.5, "RPBE": 1.9}, "spread_in_decades": 2.1}, {"celsius": 500, "log10_per_second": {"r²SCAN+rVV10": 1.8, "HSE06-D3(BJ)": 1.2, "rev-vdW-DF2": 3.0, "RPBE": 3.3}, "spread_in_decades": 1.8}]}]}, "states": {"about": "All of these are r²SCAN+rVV10's, unless a key names another method. An atom's number is its place in the cell, and a bonded neighbour is any atom within about 1.3 times the sum of the covalent radii, which at a saddle can be a mere contact. Energies count from the surface before the step, with any arriving gas far away. An imaginary wavenumber is from DFT's curvature along a direction that the optimiser's model gave, so its size is a lower limit. Stiff vibrations are the harmonic ones above 1300 cm⁻¹, of the atoms around the reacting bonds alone. Bader's charges are left out where their basins were doubtful, and on a slab with covalent bonds between like atoms, where their signs can mislead. Löwdin's are on another scale, and are too positive by the electrons that their orbitals miss, as their mean shows. A slab's gap and edges are those of the whole thin slab at its k-points, surface states and underside included, so they aren't the material's own. Those points omit Γ, so they can overstate even the slab's gap, and serve only to compare states. Where a molecule has no bound empty level, its LUMO is a state of its box. The dipole is the whole cell's, and is positive where its positive end is on top.", "in_order": [{"state": "the surface before the step", "is": "a minimum", "bonded_neighbours_Å": {"Ge11": "Ge27 2.44, Ge23 2.44, Ge12 2.53", "Ge12": "Ge24 2.53, Ge28 2.53, Ge11 2.53"}, "loewdin_charges_e": {"Ge11": 0.2, "Ge12": -0.09, "mean of all atoms": 0.03}, "gap_eV": {"r²SCAN+rVV10": 0.72, "HSE06-D3(BJ)": 1.07}, "band_edges_from_the_vacuum_eV": {"r²SCAN+rVV10": {"highest_filled": -5.14, "lowest_empty": -4.41}, "HSE06-D3(BJ)": {"highest_filled": -5.23, "lowest_empty": -4.15}}, "dipole_e_Å": -0.1}, {"state": "the arriving gas", "is": "a molecule of Si₂H₆", "lengths_Å": {"Si146–H147": 1.48}, "stiff_vibrations_per_cm": [2209, 2214, 2215, 2216, 2224, 2225], "bonded_neighbours_Å": {"Si146": "H149 1.48, H148 1.48, H147 1.48, Si145 2.34", "H147": "Si146 1.48"}, "loewdin_charges_e": {"Si146": 0.4, "H147": -0.07, "mean of all atoms": 0.05}, "homo_lumo_gap_eV": {"r²SCAN+rVV10": 7.19, "HSE06-D3(BJ)": 7.45}}, {"state": "the adsorbed complex", "is": "a minimum off the path, the lowest that was found with the gas whole, which may lie at another site", "energy_eV": -0.54, "lengths_Å": {"Si146–H147": 1.57, "H147–Ge11": 1.93, "Si146–Ge11": 3.05}, "stiff_vibrations_per_cm": [1713, 2205, 2218, 2224, 2229, 2248], "bonded_neighbours_Å": {"Ge11": "H147 1.93, Ge27 2.47, Ge23 2.47, Ge12 2.58", "Si146": "H148 1.48, H149 1.48, H147 1.57, Si145 2.34", "H147": "Si146 1.57, Ge11 1.93"}, "loewdin_charges_e": {"Ge11": 0.19, "Si146": 0.44, "H147": -0.07, "mean of all atoms": 0.03}, "gap_eV": {"r²SCAN+rVV10": 0.72, "HSE06-D3(BJ)": 1.07}, "dipole_e_Å": 0.13}, {"state": "the path's start", "is": "a minimum", "energy_eV": -0.47, "lengths_Å": {"Si146–Ge12": 3.62, "H147–Ge11": 1.97, "Si146–H147": 1.54}}, {"state": "the saddle", "is": "a saddle", "energy_eV": -0.06, "lengths_Å": {"Si146–Ge12": 2.76, "H147–Ge11": 1.68, "Si146–H147": 1.76}, "angles_deg": {"H147–Si146–Ge12": 77, "Si146–H147–Ge11": 126}, "imaginary_wavenumber_per_cm": 213, "stiff_vibrations_per_cm": [1539, 2078, 2110, 2190, 2210, 2216], "bonded_neighbours_Å": {"Ge11": "H147 1.68, Ge23 2.46, Ge27 2.47, Ge12 2.52", "Ge12": "Ge24 2.48, Ge28 2.49, Ge11 2.52, Si146 2.76", "Si146": "H149 1.48, H148 1.50, H147 1.76, Si145 2.34, Ge12 2.76", "H147": "Ge11 1.68, Si146 1.76"}, "loewdin_charges_e": {"Ge11": 0.13, "Ge12": -0.14, "Si146": 0.42, "H147": -0.05, "mean of all atoms": 0.03}, "gap_eV": {"r²SCAN+rVV10": 0.78, "HSE06-D3(BJ)": 1.13}, "dipole_e_Å": 0.01}, {"state": "the path's end", "is": "a minimum", "energy_eV": -1.79, "lengths_Å": {"Si146–Ge12": 2.38, "H147–Ge11": 1.54, "Si146–H147": 3.95}, "stiff_vibrations_per_cm": [2038, 2096, 2181, 2192, 2200, 2213], "bonded_neighbours_Å": {"Ge11": "H147 1.54, Ge27 2.46, Ge23 2.46, Ge12 2.51", "Ge12": "Si146 2.38, Ge28 2.46, Ge24 2.46, Ge11 2.51", "Si146": "H149 1.49, H148 1.49, Si145 2.34, Ge12 2.38", "H147": "Ge11 1.54"}, "loewdin_charges_e": {"Ge11": 0.09, "Ge12": 0.0, "Si146": 0.29, "H147": -0.02, "mean of all atoms": 0.03}, "gap_eV": {"r²SCAN+rVV10": 0.78, "HSE06-D3(BJ)": 1.13}, "dipole_e_Å": 0.01}]}, "structures": {"about": "Positions in Å of the reacting groups and the atoms that hold them, with the vacuum along +z. The slab is periodic in its plane, so two bonded atoms may be printed a cell apart. The minima and saddles are r²SCAN+rVV10's.", "the path's start": "Ge11 8.94 7.99 15.00; Ge12 11.40 8.02 15.72; Ge23 8.10 5.86 14.09; Ge24 11.91 6.13 14.12; Ge27 8.09 10.13 14.13; Ge28 11.90 9.89 14.11; Si145 10.24 6.26 18.71; Si146 8.72 7.96 18.16; H147 8.12 7.73 16.76; H148 7.52 7.98 19.04; H149 9.32 9.32 18.12; H150 9.53 5.24 19.52; H151 10.82 5.60 17.51; H152 11.33 6.86 19.52", "the saddle": "Ge11 8.81 7.98 15.05; Ge12 11.29 7.96 15.51; Ge23 8.09 5.85 14.08; Ge24 11.90 6.07 14.04; Ge27 8.09 10.15 14.12; Ge28 11.92 9.93 14.11; Si145 11.52 5.98 18.32; Si146 9.93 7.63 17.90; H147 8.63 7.87 16.72; H148 8.71 7.29 18.71; H149 10.35 8.98 18.34; H150 11.23 5.14 19.52; H151 11.64 5.04 17.16; H152 12.83 6.67 18.48", "the path's end": "Ge11 8.68 8.00 15.29; Ge12 11.18 8.01 15.35; Ge23 8.12 5.91 14.12; Ge24 11.90 6.03 14.07; Ge27 8.11 10.09 14.12; Ge28 11.90 9.97 14.05; Si145 14.34 7.43 17.59; Si146 12.09 8.08 17.54; H147 8.22 8.00 16.76; H148 11.34 7.13 18.41; H149 11.92 9.45 18.09; H150 14.90 7.41 18.96; H151 14.46 6.08 16.99; H152 15.18 8.36 16.76"}, "run_times": ["relaxations with the learned potential PET-MAD and D3(BJ) (144 atoms): 27 s on 8 vCPUs (AMD EPYC).", "r²SCAN+rVV10 relaxation in our DFT code, with the learned potential PET-MAD choosing the steps, 5 runs (144 to 152 atoms): 70 to 317 s each on 16 vCPUs (AMD EPYC).", "r²SCAN+rVV10 single point in our DFT code, with a search for lower electronic states, 8 runs (144 to 152 atoms): 153 to 483 s each on 16 vCPUs (AMD EPYC).", "search for the step's paths with the learned potential PET-MAD and D3(BJ), 2 runs (152 to 166 atoms): 2,355 to 2,962 s each on 16 vCPUs (AMD EPYC, Intel Xeon).", "r²SCAN+rVV10 relaxation of a molecule in our DFT code, with the learned potential PET-MAD choosing the steps (8 atoms): 16 s on 8 vCPUs (AMD EPYC).", "r²SCAN+rVV10 single point of a molecule in our DFT code, with a search for lower electronic states (8 atoms): 25 s on 8 vCPUs (AMD EPYC).", "r²SCAN+rVV10 search for saddles and their ends in our DFT code, with the learned potential PET-MAD choosing the steps (152 atoms): 3,412 s on 16 vCPUs (AMD EPYC).", "rev-vdW-DF2 single point of a molecule in our DFT code, with a search for lower electronic states (8 atoms): 11 s on 8 vCPUs (AMD EPYC).", "RPBE single point of a molecule in our DFT code, with a search for lower electronic states (8 atoms): 6 s on 8 vCPUs (AMD EPYC).", "HSE06-D3(BJ) single point of a molecule in our DFT code, with a search for lower electronic states (8 atoms): 13 s on 8 vCPUs (AMD EPYC).", "rev-vdW-DF2 single point in our DFT code, with a search for lower electronic states (144 atoms): 159 s on 16 vCPUs (AMD EPYC).", "RPBE single point in our DFT code, with a search for lower electronic states (144 atoms): 130 s on 16 vCPUs (AMD EPYC).", "HSE06-D3(BJ) single point in our DFT code, with a search for lower electronic states (144 atoms): 44 s on one H200.", "rev-vdW-DF2 single points on 3 structures in our DFT code, with a search for lower electronic states (152 atoms): 703 s on 16 vCPUs (AMD EPYC).", "RPBE single points on 3 structures in our DFT code, with a search for lower electronic states (152 atoms): 811 s on 16 vCPUs (AMD EPYC).", "HSE06-D3(BJ) single points on 3 structures in our DFT code, with a search for lower electronic states (152 atoms): 115 s on one H200.", "r²SCAN+rVV10 force constants by finite differences in our DFT code, 4 runs (144 to 152 atoms): 1,263 to 4,080 s each on 16 vCPUs (AMD EPYC).", "r²SCAN+rVV10 force constants by finite differences in our DFT code (8 atoms): 80 s on 8 vCPUs (AMD EPYC)."]}